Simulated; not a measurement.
{"formula": "Sr4Mn3Ge3O15", "space_group": "P6_3/m", "property": "magnetic ground state among collinear orders", "method": {"name": "r²SCAN+U (U = 1.7 eV on Mn)", "program": "dft", "known_error": "On oxides and halides with a U in our tests, it told rightly whether a magnet has a net moment or is an antiferromagnet in 158 of 184, missed measured ordered moments by 0.3 μB on average, and gave an order to 10 of 11 that really have none. Its competing phases and elements may have used one too. Put on one zero, their energies agreed within 0.13 meV per atom in nine of ten, but about one magnetic run in fifty ended in another state."}, "notes": ["The moments are spins alone, and a site's is that within a sphere whose radius is about 0.4 of its atom's shortest bond.", "A label such as O1 counts that element's sites, in the structure's order.", "The polarisation is averaged over about 0.1 eV."], "caution": "Some of these results are doubtful; see the notes after them.", "structure": {"cell": {"a": 11.278, "c": 6.086}, "sites": [["Sr", "2c", "1/3", "2/3", 0.25], ["Sr", "6h", 0.115, 0.2782, 0.25], ["Mn", "6g", 0.5, 0, 0], ["Ge", "6h", 0.4076, 0.2225, 0.25], ["O", "6h", 0.0727, 0.6175, 0.25], ["O", "6h", 0.2271, 0.1373, 0.25], ["O", "6h", 0.4335, 0.0798, 0.25], ["O", "12i", 0.162, 0.4757, 0.506]], "relaxed_in": "r²SCAN+U (U = 1.7 eV on Mn)", "starting_structure": "a measured one from the Crystallography Open Database"}, "values": {"magnetic_order": "ferromagnetic", "kind_of_order_is_decided_in_this_method": true, "net_moment_μB_per_formula_unit": 11.0, "magnetisation_T": 0.38, "site_moments_μB": {"Mn": 3.2, "O1": -0.04}, "spin_polarisation_at_fermi_level_percent": 100, "whole_band_gap_of_the_insulating_spin_eV": 4.19, "list_of_orders": [{"order": "parallel spins", "energy_meV_per_magnetic_atom": 0}, {"order": "spins opposed in none of the Mn–Mn pairs at 3.04 Å and 1/3 at 5.64 Å", "energy_meV_per_magnetic_atom": 8.7}, {"order": "spins opposed in none of the Mn–Mn pairs at 3.04 Å and 2/3 at 5.64 Å", "energy_meV_per_magnetic_atom": 16.0}, {"order": "spins opposed in half of the Mn–Mn pairs at 3.04 Å and none at 5.64 Å", "energy_meV_per_magnetic_atom": 43}, {"order": "spins opposed in all of the Mn–Mn pairs at 3.04 Å and 2/3 at 5.64 Å", "energy_meV_per_magnetic_atom": 73}]}, "ground_state": {"method": "r²SCAN+U", "program": "dft", "energy_above_hull_meV_per_atom": 0}, "notes_on_the_results": {"notes": ["By their coarse meshes of k-points, the list's energies can be several meV off.", "This is the lowest state found from eight collinear starts. The list's distances and energies, per Mn, are from rougher runs with fewer k-points, on the structure relaxed from parallel spins. With the full k-points, and relaxed only where that promised a gain, the best other state lies 9.0 meV per Mn higher. The list leaves out further states, from +45 up.", "The electrons with a U may settle in several states, and this is the lowest that a search found in this cell.", "The ground state's Fermi level lies about 0.5 eV above a gap of about 0.6 eV, with 4 electrons between them for every 50 atoms, and about 0.3 eV below a gap of about 0.9 eV, with 2 holes between them for every 50 atoms. It is a half-metal, with its gap in the minority spin.", "The crystal comes out as a metal with its U, which suits insulators: a U favours moments, and an order of charges or orbitals that would open a gap can be missed."]}}